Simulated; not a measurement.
{"formula": "Hg(NO3)(OH)", "space_group": "P2_1/c", "property": "point defect", "of": {"defect": "interstitial Hg"}, "method": {"name": "HSE06 supercell at one k-point, with the atoms held where r²SCAN+rVV10 left them after a search in PBEsol, and corrected for its size", "program": "VASP 6.6.1, with our DFT code for the band gap and the permittivities, and pydefect 0.10.1 for the correction"}, "notes": ["Charges from +2 to 0 were calculated, in a supercell of 84 atoms whose images lie 9.7 Å apart. There, at one mean-value k-point, away from Γ, VASP relaxed seven defect structures with PBEsol, and then, with r²SCAN+rVV10, the best at each charge that the defect held. A relaxation stops, often at its first step in the second functional, once it is predicted to gain under 4 meV more in the first or 8 meV in the second, and that gain is counted. One that runs out of steps may have up to 50 meV left. The size correction (after Kumagai and Oba) uses a static permittivity of 6.5 to 9.4 by axis.", "Only its likeliest places were calculated, so a lower one may have been missed. Only the nearest neighbours are listed, so longer bonds may be left out.", "The remaining notes are on the crystal's structure and ground state.", "The gap in r²SCAN+rVV10 is typically 20 to 30% too narrow, by our tests."], "caution": "Some of these results are doubtful; see the notes after them.", "structure": {"cell": {"a": 6.517, "b": 7.163, "c": 7.621, "beta": 114.42}, "sites": [["Hg", "4e", 0.004, 0.1311, 0.2725], ["N", "4e", 0.4135, 0.159, 0.0811], ["H", "4e", 0.2754, 0.6358, 0.9502], ["O", "4e", 0.1095, 0.6305, 0.9024], ["O", "4e", 0.213, 0.1049, 0.0384], ["O", "4e", 0.4266, 0.5722, 0.2977], ["O", "4e", 0.4434, 0.2005, 0.4961]], "relaxed_in": "r²SCAN+rVV10", "starting_structure": "a calculated one from the Materials Project"}, "values": {"host_band_gap_eV": 3.78, "stable_charges": [2, 0], "further_charges_may_be_stable": true, "transition_levels": [{"charges": "+2/0", "above_valence_band_eV": 2.22, "below_conduction_band_eV": 1.56}]}, "ground_state": {"method": "r²SCAN+rVV10", "program": "our DFT code", "energy_above_hull_meV_per_atom": 0, "magnetic_order": "none"}, "notes_on_the_results": {"notes": ["VASP then ran HSE06 on three of the defect's structures and on the perfect cell, with the atoms held. Those are the states that were stable in r²SCAN or might become so, and the hybrid hasn't tested any other charge. The valence-band top is the perfect cell's highest level, moved by r²SCAN's step from its k-point to the true top, and the gap of 3.8 eV is HSE06's by our DFT code. These values leave out spin–orbit coupling, which narrows the ground state's gap by 0.03 eV.", "As the Fermi level rises through the gap, the defect's charge goes from +2 to 0. (+2/0) lies 2.22 eV above the valence-band top and 1.56 eV below the conduction-band bottom. It takes more than one electron at once (negative U), and there the charge +1 lies 0.11 eV higher. No negative state was found to be stable in the gap.", "Counting from the valence-band top, the study from r²SCAN+rVV10's energies, in the same gap, has (+2/0) at 2.06 eV.", "At a charge of +2, it has 6 O at 2.24 to 2.63 Å and 2 H at 2.65 to 2.70 Å, and 2 O atoms have moved 1.0 Å off their sites. At a charge of 0, it has 8 O at 2.56 to 3.08 Å, 3 Hg at 2.78 to 3.08 Å, 2 H at 2.78 to 2.85 Å and 1 N at 2.89 Å, and one O atom has moved 1.2 Å away from it.", "At a charge of 0, HSE06 leaves a force of 1.0 eV/Å, net of any in the perfect cell, on an atom, so that state might gain up to some tenths of an eV by relaxing.", "No run was made at a negative charge, since the search stops where PBEsol shows no level of the defect's own for more electrons, so such a state isn't ruled out.", "HSE06 often makes so wide a gap too narrow, by a few tenths of an eV or, in the widest, by over 2 eV, so levels may lie further from one edge or both than is given, and one just inside the true gap may be missed."], "on_the_method": {"known_error": "This sort of defect wasn't checked systematically, but donors' levels deeper than 0.1 eV were 0.3 eV from measured ones on average, and anion vacancies' 0.5 eV."}}, "run_times": {"this_property": ["Our DFT code, r²SCAN single point (28 atoms, 36 k-points): 7 s on 4 vCPUs (AMD EPYC 9R45).", "Our DFT code, r²SCAN single point (28 atoms, 120 k-points): 10 s on 16 vCPUs (AMD EPYC).", "Our DFT code, r²SCAN single point with band energies, 2 runs (28 atoms, 36 k-points): 8 s (bands at 16 k-points) and 14 s (bands at 92 k-points) on 16 vCPUs (AMD EPYC).", "Our DFT code, HSE06 single point with band energies (28 atoms, 36 k-points, bands at 1 k-point): 3.2 min on 16 vCPUs (Intel Xeon).", "Our DFT code, r²SCAN single point with band energies (28 atoms, 60 k-points, bands at 4 k-points): 12 s on 16 vCPUs (Intel Xeon).", "Our DFT code, r²SCAN DFPT Γ-point phonons, permittivity and Born charges with their ground state (28 atoms, 48 k-points, further k-points of its own for the field's response): 1.9 min on 16 vCPUs (Intel Xeon).", "pydefect, finite-size charge corrections, 11 runs: 2 to 3 s each on 4 vCPUs, summing to 28 s.", "Its runs, timed or not, include those on the perfect crystal, and the semilocal search for the defect's structures."]}}